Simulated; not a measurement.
{"formula": "MgAl2O4", "space_group": "Cmcm", "property": "point defect", "of": {"defect": "Si on Al's site"}, "method": {"name": "r²SCAN supercell at one k-point, searched from several starting structures in PBEsol, relaxed in VASP, given its energies by single points in our DFT code, corrected for its size, and set against HSE06's band edges", "program": "VASP 6.6.1 for the supercells' structures, with our DFT code for their energies, our DFT code for the band edges and the permittivity, and pydefect 0.10.1 for the correction", "known_error": "Twenty donors' levels were 0.15 eV from measured ones on average, but the seven deeper than 0.1 eV were 0.4 off and the worst 1.4; formation energies were 0.5 eV off for Schottky and Frenkel pairs, nearly all in halides, and a like calculation of neutral oxygen vacancies was 0.8 eV off. All those tests but the oxygen vacancies' had VASP's energies for the supercells, and not our DFT code's. The cells weren't relaxed again in our DFT code, which would usually change the energies only slightly."}, "notes": ["Charges from +1 to −1 were calculated, in a supercell of 112 atoms whose images lie 10.7 Å apart. There, at one mean-value k-point, away from Γ, VASP relaxed nine defect structures with PBEsol, and then, with r²SCAN, the best at each charge that the defect held. A relaxation stops, often at its first step in the second functional, once it is predicted to gain under 4 meV more in the first or 8 meV in the second, and that gain is counted. One that runs out of steps may have up to 50 meV left. The size correction (after Kumagai and Oba) uses a static permittivity of 11.5 to 18.4 by axis.", "The remaining notes are on the crystal's structure and ground state.", "The gap in r²SCAN is typically 20 to 30% too narrow, by our tests."], "caution": "Some of these results are doubtful; see the notes after them.", "structure": {"cell": {"a": 2.775, "b": 9.17, "c": 9.372}, "sites": [["Mg", "4c", 0, 0.1113, 0.25], ["Al", "8f", 0, 0.3656, 0.0731], ["O", "4a", 0, 0, 0], ["O", "4c", 0, 0.4518, 0.25], ["O", "8f", 0, 0.2699, 0.6101]], "relaxed_in": "r²SCAN", "starting_structure": "a calculated one from the Open Quantum Materials Database"}, "values": {"host_band_gap_eV": 7.12, "stable_charges": null, "transition_levels": [{"charges": "+1/0", "above_valence_band_eV": null, "below_conduction_band_eV": null}, {"charges": "0/-1", "above_valence_band_eV": null, "below_conduction_band_eV": null}], "formation_energy_with_fermi_level_at_valence_band_top_eV": {"+1": -2.68, "0": null, "-1": 9.68}, "formation_energy_with_fermi_level_in_mid_gap_eV": 0.88, "growth_for_these_energies": {"favours_the_defect": "most", "chemical_potentials_from_elements_at_0_K_eV": {"Si": 0.0, "Al": -1.03}, "in_equilibrium_with": ["the phases into which the crystal would decompose, in its place", "elemental Si", "solid Mg₃Al₁₄O₂₄ from the Materials Project", "solid Mg₂SiO₄ from the Materials Project"]}, "unpaired_electrons": {"+1": 0, "0": 1, "-1": 0}}, "ground_state": {"method": "r²SCAN", "program": "our DFT code", "energy_above_hull_meV_per_atom": 97, "magnetic_order": "none"}, "notes_on_the_results": {"notes": ["Aligned by the mean electrostatic potential, HSE06's valence-band top lies 0.93 eV below r²SCAN's, and its conduction-band bottom 0.04 eV above r²SCAN's, whose gap is 6.15 eV with the supercell's settings. Unless it is said below, a deep level stays put while those edges move, so its depth changes by that edge's shift.", "The formation energies and levels are from single points in our DFT code with r²SCAN, at the same k-point, on the structures that VASP relaxed: the perfect cell's and the defect's at charges of +1, 0 and −1, and also as the trapped electron distorts it. The elements' energies are our DFT code's too, as the chemical potentials are. The structures, the spins, the orbitals that decide which states count and the relaxation that follows a capture are VASP's. So are r²SCAN's own gap and band edges above.", "The charges' crossing (+1/−1) lies 6.18 eV above the valence-band top.", "At a charge of +1, it has 6 O at 1.75 to 1.88 Å, where Al had 6 O at 1.84 to 1.98 Å. At a charge of −1, it has 3 O at 1.74 Å, where Al had 6 O at 1.84 to 1.98 Å (of which 3 O are now 2.32 to 2.51 Å away), and lies 0.3 Å off the site. At a charge of 0 the defect has the localised electron. 42% of its orbital is on one Si, with 44% in all on four O nearby. The Si's 6 bonds to O, of 1.75 to 1.88 Å, change by between −0.06 and +0.46 Å. The Si moves 0.22 Å relative to those neighbours.", "These energies put the crystal 55 meV per atom above its competing phases of other formulas, so it is taken as level with them, which narrows the chemical potentials' range or fixes them.", "The following capture's numbers are only for information, and aren't settled, since the energy of one of its two charges isn't. At a charge of 0 the defect can capture a hole from the valence-band top, which frees 5.57 eV. The atoms then move, by 2.8 amu^½ Å in mass-weighted distance, and give 2.65 eV to phonons, so the emission peaks at 2.92 eV. Of that relaxation, 0.53 eV is the correction for the cell's size, mostly for the ions' polarisation beyond it. The motion and its forces are only those within the cell. By the forces that set off that motion, the phonons' mean energy is 70 meV, and so the Huang–Rhys factor is 38. That makes the band 1.01 eV wide at half its height in the cold, and 1.08 eV at 300 K. The two states' parabolas cross 0.80 eV up, which is the classical barrier to capture without light. Any error in HSE06's gap passes into these energies.", "At a charge of 0 the electron is loosely trapped. In our tests such ones came out up to 1.1 eV deeper than in HSE06, so that charge's energy and levels aren't settled.", "These numbers aren't settled, and are only for information. The charges that came out stable are +1, 0 and −1. With the Fermi level at the valence-band top, the formation energy came out at 2.89 eV at a charge of 0. A localised carrier's energy is from an orbital of the distorted cell without it, and moves with its band edge from r²SCAN to HSE06. Counted from the valence-band top, the runs put the level (+1/0) at 5.57 eV and the level (0/−1) at 6.79 eV.", "O₂ is taken as no richer than at 1000 K and 1 bar, and all else is at 0 K. With the Fermi level less than 2.68 eV above the valence-band top its energy is below zero, so it would form until it had pushed the Fermi level back. No growth is in equilibrium with so unstable a crystal. Its own atoms' chemical potentials are on average 0.06 eV higher than those that are used, and one element's may be several times that, which would shift the formation energies, but not the levels.", "Only the nearest neighbours are listed, so longer bonds may be left out. HSE06 often makes so wide a gap too narrow, by a few tenths of an eV or, in the widest, by over 2 eV, so levels may lie further from one edge or both than is given, and one just inside the true gap may be missed. The edges' error also passes into the formation energies of charged states, and of those with a shallow or localised carrier.", "The remaining notes are on the crystal's structure and ground state.", "The crystal lies 97 meV per atom above another structure of this formula, a measured one (COD 9005807) in space group Fd-3m."]}, "run_times": {"this_property": ["Our DFT code, r²SCAN single point, 6 runs: from 6 s (14 atoms, 80 k-points) to 1.9 min (112 atoms, 1 k-point, spin-polarised) on 4 vCPUs, summing to 6.1 min.", "Our DFT code, HSE06 single point with band energies (14 atoms, 40 k-points, bands at 3 k-points): 22 s on 16 vCPUs (AMD EPYC).", "Our DFT code, r²SCAN single point with band energies, 2 runs (14 atoms, 225 k-points): 14 s (bands at 4 k-points) and 20 s (bands at 18 k-points) on 4 vCPUs (Intel Xeon).", "Our DFT code, r²SCAN DFPT Γ-point phonons, permittivity and Born charges with their ground state (14 atoms, 80 k-points, further k-points of its own for the field's response): 14 s on 16 vCPUs (AMD EPYC).", "pydefect, finite-size charge corrections, 15 runs: 2 to 3 s each on 4 vCPUs, summing to 35 s.", "Its runs, timed or not, include those on the perfect crystal, and any on an element, but not those behind its hull of competing phases."]}}